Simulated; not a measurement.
{"formula": "Cs3Np2Cl9", "space_group": "R-3c", "property": "relaxed structure and formation energy", "method": {"name": "r²SCAN+U (U = 1 eV on Np)", "program": "dft", "known_error": "On 18 oxides and halides of Np and Pu in our tests, each left out of the fit of its elements' energies, it missed measured formation enthalpies by 0.04 eV per atom on average, but, partly against estimated enthalpies, it put some halides 0.05 to 0.27 too low."}, "notes": ["A learned potential took the relaxation's first steps, and DFT finished it. No distortion of lower symmetry was looked for, except any that an order of spins or orbitals brings, so the crystal may be unstable against one.", "The values with spin–orbit coupling rest on a further run, with no atom moved and the spins started along c. All the others leave it out.", "The hull is built from a list of measured and predicted phases of these elements, in the same method. Most of those were relaxed by a learned potential and then loosely by DFT, which in a few left the potential's cell as it was.", "The energies of the metals with a U, and of O₂, F₂ and Cl₂, each have a shift that is fitted to measured formation enthalpies.", "In our tests on halides, partly against estimated enthalpies, the method favoured trivalent Np too much, by up to 0.25 eV per atom, which bears on the energy above the hull.", "A label such as Cl1 counts that element's sites, in the structure's order.", "The formation energy is relative to bcc Cs, Np's fitted energy and Cl₂'s fitted energy.", "Our list of phases has no other structure of this formula, so none was compared.", "The moments on neptunium are the spins alone, without the orbital moment, which opposes the spin and is usually as large or larger. The real moments on neptunium, and their order, may be quite different, or they may vanish.", "Neptunium has no stable isotope, so this crystal is radioactive.", "The formation energy isn't corrected for spin–orbit coupling.", "In our tests on NpO₂ and PuO₂, the gap in r²SCAN+U was 0.9 to 1.4 eV too narrow (against the measured gaps in McCleskey et al., J. Appl. Phys. 113, 013515, 2013).", "r²SCAN+U can choose the wrong magnetic order, or give one to a crystal that really has none."], "caution": "Some of these results are doubtful; see the notes after them.", "values": {"formation_energy_eV_per_atom": -2.386, "energy_above_hull_meV_per_atom": 29, "band_gap_eV": 2.88, "gap_is_direct": true, "least_direct_gap_eV": 2.88, "density_g_per_cm3": 4.12, "volume_Å3_per_atom": 34.31, "magnetic_order": "antiferromagnetic", "kind_of_order_is_decided_in_this_method": true, "net_moment_μB_per_formula_unit": 0.0, "band_gap_with_spin_orbit_eV": 2.79, "dimensions_of_bonding": 3, "is_polar": false, "nearest_neighbours_Å": {"Np–Cl": 2.67, "Cs–Cl": 3.69}, "neighbours": {"Cs": "12 Cl at 3.69 to 3.99 Å [CsCl₁₂ anticuboctahedron]", "Np": "6 Cl (3 at 2.67 and 3 at 2.85 Å) [NpCl₆ octahedron, angles 77 to 103°]", "Cl1": "2 Np at 2.85 Å (88° apart) and 4 Cs (2 at 3.88 and 2 at 3.91 Å)", "Cl2": "1 Np at 2.67 Å and 4 Cs at 3.69 to 3.99 Å"}, "shortest_distances_of_other_pairs_Å": {"Np–Np": 3.94}, "lowest_mixture_of_other_formulas": [{"formula": "Cs2NpCl5", "space_group": "Pnma", "share_of_atoms": 0.857, "formation_energy_eV_per_atom": -2.408, "structure_is_by_analogy": true}, {"formula": "NpCl3", "space_group": "P6_3/m", "share_of_atoms": 0.143, "formation_energy_eV_per_atom": -2.461, "structure_is_from": "the Materials Project"}], "energy_above_that_mixture_meV_per_atom": 29}, "structure": {"cell": {"a": 13.403, "c": 18.524}, "sites": [["Cs", "18e", 0.3341, 0, 0.25], ["Np", "12c", 0, 0, 0.1435], ["Cl", "18e", 0.8466, 0, 0.25], ["Cl", "36f", 0.0105, 0.1851, 0.4177]], "relaxed_in": "r²SCAN+U (U = 1 eV on Np)", "before_relaxation": {"source": "a calculated one from the Alexandria database", "space_group": "R-3c", "cell": {"a": 13.526, "c": 19.071}, "sites": [["Cs", "18e", 0.3389, 0, 0.25], ["Np", "12c", 0, 0, 0.1501], ["Cl", "18e", 0.8477, 0, 0.25], ["Cl", "36f", 0.0082, 0.1791, 0.413]]}}, "notes_on_the_results": {"notes": ["Through its 6 Cl, Np shares a face with 1 Np. That count leaves out Cs.", "Occupations of the f shells' natural orbitals, out of 1 for each spin, with U = 1 eV on Np: Np, majority 1.00 × 3, 0.98, 0.04 × 2, 0.01 and minority 0.03 × 3, 0.02, 0.01 × 2, 0.00. These 5f orbitals are found without spin–orbit coupling, which would mix them, so the real states are combinations of them.", "The electrons with a U may settle in several states, and this is the lowest that a search found in this cell.", "The band gap is direct, at Γ."]}, "run_times": {"relaxation_and_ground_state": ["The learned potential PET-OMat, first guess at the structure, which DFT may not use (28 atoms): 10 s on 4 vCPUs (AMD EPYC).", "r²SCAN+U single point, 11 runs (spin-polarised): from 24 s (56 atoms, 4 k-points, light settings) to 2.7 min (28 atoms, 50 k-points) on 16 vCPUs (Intel Xeon), summing to 15 min.", "r²SCAN+U single point, 7 runs (28 atoms, spin-polarised, light settings): from 62 s to 1.7 min (both of those: 2×2×2 k-mesh) on 4 vCPUs (Intel Xeon), summing to 10 min.", "r²SCAN+U search for the lowest filling of the orbitals, 2 runs (28 atoms, 4 k-points, spin-polarised, light settings): 46 s to 2.6 min each on 4 vCPUs (Intel Xeon).", "r²SCAN+U relaxation (28 atoms, 3×3×3 k-mesh, spin-polarised, 8 steps): 5.4 min on 16 vCPUs (Intel Xeon).", "r²SCAN+U single point with band energies, 3 runs (28 atoms, spin-polarised): from 72 s (2×2×2 k-mesh, bands at 7 k-points) to 3.8 min (50 k-points, bands at 24 k-points) on 16 vCPUs (Intel Xeon), summing to 7.1 min.", "r²SCAN+U+SOC single point with band energies (28 atoms, 2×2×2 k-mesh, bands at 7 k-points): 8.2 min on 16 vCPUs (Intel Xeon).", "Together these used 10 vCPU-hours."]}}